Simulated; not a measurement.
{"subject": "A step of wet etching: the Si–Si bond of SiF₂–Si on an edge of a ten-atom cage cut from silicon and capped with H, as on a (100) face, attacked in water by H₂O₂ with HF, as an oxidant, with 3 further water molecules", "context": "The cluster is a free molecule that stands for one site of silicon, with no lattice to hold it. The etchant is met in mixtures of HF and H₂O₂. Clusters and etchants are crossed systematically, so this needn't be a workable etch, and one step's rate isn't a film's etch rate.", "cluster_smiles": "F[Si:1]1(F)[SiH]2[SiH2][SiH]3[SiH2][SiH]([SiH2]2)[SiH2][SiH:2]1[SiH2]3", "etchant_smiles": "[OH:3][OH:4].F", "numbered_atoms": "1 is the centre, 2 leaves it, and 3 or an atom like it attacks, and parts from 4. Protons on N, O, S and halogens are free to move, so the names are of the starting forms.", "total_charge": 0, "method": {"search": "A learned potential (OrbMol-v2), with a correction for the solvent that we fitted to DFT, searched at random for the complexes, intermediates and saddles, with protons passing directly or by way of the other molecules. It kept only paths on which the named etchant breaks the named bond, though a water may bind the centre too, and which leave the cluster's other bonds whole. So an attack by another of the molecules, on another bond or on a capping group may be faster. Most of that search ran on a quicker network that we taught to copy the potential, which then refined the lowest. All structures are closed shells, so no path by way of radicals, or of the solid's own electrons and holes, was searched.", "structures_and_vibrations": "B3LYP-D4 in PySCF, in a C-PCM continuum of water with SMD's radii (but at least 2 Å for metals), then converged the lowest candidates, followed each saddle downhill to both its ends by relaxations in short steps, and gave the vibrations, by differences of its forces. Its basis is def2-SVP on H to F, and def2-TZVP on heavier atoms without the main groups' f functions, with diffuse functions on N, chalcogens and halogens. Every structure, vibration and energy here is from DFT or beyond. ", "energies": "Final energies are single points by PySCF, in the def2-TZVPD basis with density fitting, in SMD's continuum of water at 25 °C, with SMD18's radii for Br and I and at least 2 Å for each metal. Elements past Kr have def2's scalar-relativistic core potentials, and there is no other relativity, no spin–orbit coupling and no counterpoise correction. The second continuum is C-PCM, with 1.2 times the van der Waals radii (1.32 Å for H, and at least 2.4 Å for metals) and no surface tensions. The values in a vacuum are on the same structures. There most ions with two or more negative charges don't bind their last electrons, which only the basis holds in. CCSD(T) is a composite estimate of its basis limit in a vacuum, with ωB97M-V's solvation energy added: Hartree–Fock in quadruple zeta, MP2's correlation extrapolated from triple and quadruple zeta (both by PySCF), and Psi4's DLPNO-CCSD(T) less its local MP2 in triple zeta, with its normal cut-offs, but for a tight one on pairs and looser ones on triples. The bases are jun-cc-pV(n+d)Z for H, B to F and Al to Cl, cc-pwCVnZ for the d block, and aug-cc-pwCVnZ less its highest diffuse shell for the heavier p block, with core potentials from Cu on. The d block's outer cores and the heavier p block's d shells are correlated, and other cores are frozen. On 14 small reactions of ours, the local approximation was 0.014 eV (0.6% of their mean size) from canonical CCSD(T) on average, and at most 0.04 eV (3%), and bound every complex a little too weakly.", "charges_and_bond_orders": "Charges, Wiberg's bond orders (both in intrinsic atomic orbitals) and frontier levels are ωB97M-V's in SMD. Atoms are numbered by their lines in that point's own structure, and angles are in degrees.", "free_energies": "A free energy adds to each method's energy the zero-point and thermal terms of a rigid rotor and harmonic oscillator, with Grimme's free-rotor entropy for soft modes, at 1 mol/L. Each state is the lowest arrangement that was found for it, with no symmetry number or entropy of conformers, so values are for one bond. Changes of conformer and of hydrogen bonds, the moves of protons away from an intermediate's centre or within the reactants' and products' complexes, and a metal's uptake of water are all taken to be fast.", "barriers_and_rates": "The barrier is the largest rise in free energy along the path, from the separate reactants, their complex, or any intermediate that is reached before that rise's top. B3LYP-D4, with estimated thermal terms, judges which minima off the path are so reached. But where such a minimum seemed deep enough to raise the barrier, and its way in lay within about 30 kJ/mol of that top, ωB97M-V at 25 °C settles it for all methods. Every method's barrier is along the path that is lowest by ωB97M-V, which needn't be its own lowest. Rates are Eyring's, with no tunnelling or recrossing. The continuum is that of pure water at 25 °C at every temperature, which is a rough stand-in for a hot or concentrated bath, and its own entropy is counted in the energy. Bringing molecules together costs a gas's entropy here, so a barrier from the separate reactants probably grows too fast with temperature, by roughly 15 kJ/mol in 100 K, and these rates give no reliable activation energy."}, "known_errors": "These calculations missed their check against measurements, in every method. On 31 measured rates of molecules in water, ωB97M-V's barriers are 13 kJ/mol (17%) off on average, which is over a hundredfold in rate. It orders 49 of 53 clearly different pairs of molecules' rates rightly, but its differences are about as far off as the measured ones are large. Against 19 etch rates of Si, Ge and their compounds, each taken as one site's barrier, it's 27 kJ/mol (30%) off, and orders only 16 of 21 clear pairs rightly, so it doesn't predict selectivities. Its 22 activation energies are 30 kJ/mol (51%) too low on average. No molecule tested an oxidation, fluoride's attack on Si, or any bond of Si or Ge but Si–O, and nothing tested HfO₂, ZrO₂, a low-k film or any III–V compound but AlN. For Si–Si and Si–H bonds, ωB97M-V's barriers are 4 kJ/mol (5%) off on average against five etch rates of silicon, in baths with no oxidant. In our oxidations by peroxides, ωB97M-V is on average 14 kJ/mol (about 12% of the barrier) above CCSD(T) at 100 highest saddles whose O–O is over 1.7 Å, by up to 49, but on average level with it at 292 shorter ones. So a barrier with a long O–O is probably too high, and its choice between two mechanisms with unlike O–O lengths is unreliable. The products' complex is the lowest oxidised form that was found, which may lie further steps beyond the last saddle. In our own tests, three new searches in place of the one, with an earlier and less thorough way of following them up, moved 102 barriers by 4 kJ/mol (6%) on average, 13 of them by over 10, and by at most 26. Converging and vibrating the structures again in a triple-zeta basis on every atom moved 21 smaller cases' barriers by 1.2 kJ/mol (1.4%) on average, and by at most 4. The forces leave out the grid's response. Adding it, on a finer grid, moved 34 structures' free energies by 0.3 kJ/mol on average (0.4% of a typical barrier), and by at most 3.", "separate_reactants": {"about": "The zero of every level is the cluster alone at 1 mol/L, and the etchant together with its waters at 1 mol/L, each in the continuum. That leaves out the coming together of HF and H₂O₂ from a dilute bath, whose free energy is +10 kJ/mol by ωB97M-V at 1 mol/L, from three waters round each.", "cluster": {"centre": "Si2", "centre's_charge": 1.21, "centre's_neighbours": [{"atoms": "Si2–Si11", "group": "SiH(Si)(Si), which leaves", "length_ang": 2.346, "bond_order": 0.93, "charge": -0.04}, {"atoms": "Si2–F1", "group": "F", "length_ang": 1.63, "bond_order": 0.63, "charge": -0.58, "hydrogen_bonds_accepted": 0, "angle_from_the_leaving_atom": 110}, {"atoms": "Si2–F3", "group": "F", "length_ang": 1.63, "bond_order": 0.63, "charge": -0.58, "hydrogen_bonds_accepted": 0, "angle_from_the_leaving_atom": 110}, {"atoms": "Si2–Si4", "group": "SiH(Si)(Si)", "length_ang": 2.348, "bond_order": 0.93, "charge": -0.04, "angle_from_the_leaving_atom": 115}], "highest_filled_eV": -9.272, "lowest_empty_eV": 0.209}, "etchant_with_its_waters": {"molecules": "H₂O₂ + HF + 3 H₂O", "highest_filled_eV": -10.851}}, "mechanism": "oxidation in several steps", "lowest_path_found": [{"point": "the reactants' complex", "molecules": "Si₁₀H₁₄F₂ + H₂O₂ + HF + 3 H₂O", "free_energy_at_25_C_kJ_per_mol": {"ωB97M-V": 26.8, "PBE0-D3(BJ)": 36.0, "r²SCAN-D4": 31.3, "LC-ωPBE-D3(BJ)": 30.2, "ωB97M-V in C-PCM": 31.5}, "energy_without_thermal_terms_by_ωB97M-V_kJ_per_mol": -27.9, "centre": "Si2", "centre's_charge": 1.2, "centre's_neighbours": [{"atoms": "Si2–Si11", "group": "SiH(Si)(Si), which leaves", "length_ang": 2.351, "bond_order": 0.93, "charge": -0.03}, {"atoms": "Si2–F1", "group": "F", "length_ang": 1.625, "bond_order": 0.64, "charge": -0.57, "hydrogen_bonds_accepted": 0, "angle_from_the_leaving_atom": 116}, {"atoms": "Si2–F3", "group": "F", "length_ang": 1.651, "bond_order": 0.58, "charge": -0.6, "hydrogen_bonds_accepted": 0, "angle_from_the_leaving_atom": 103}, {"atoms": "Si2–Si4", "group": "SiH(Si)(Si)", "length_ang": 2.351, "bond_order": 0.93, "charge": -0.01, "angle_from_the_leaving_atom": 115}]}, {"point": "saddle 1", "what": "Between the two ends of its descents, Si2–O13 forms and H37 moves from O13 to O16.", "unstable_mode_per_cm": "498i", "that_mode_mostly_changes": ["O16–H37", "O13–H37"], "free_energy_at_25_C_kJ_per_mol": {"ωB97M-V": 37.7, "PBE0-D3(BJ)": 42.1, "r²SCAN-D4": 31.8, "LC-ωPBE-D3(BJ)": 37.9, "ωB97M-V in C-PCM": 46.6}, "energy_without_thermal_terms_by_ωB97M-V_kJ_per_mol": -13.4, "note": "By ωB97M-V, with the thermal terms, it lies under a neighbouring minimum, and so is no barrier from that side.", "centre": "Si2", "centre's_charge": 1.18, "centre's_neighbours": [{"atoms": "Si2–Si11", "group": "SiH(Si)(Si), which leaves", "length_ang": 2.361, "bond_order": 0.9, "charge": -0.04}, {"atoms": "Si2–F1", "group": "F", "length_ang": 1.703, "bond_order": 0.5, "charge": -0.63, "hydrogen_bonds_accepted": 0, "angle_from_the_leaving_atom": 95}, {"atoms": "Si2–F3", "group": "F", "length_ang": 1.661, "bond_order": 0.59, "charge": -0.57, "hydrogen_bonds_accepted": 1, "angle_from_the_leaving_atom": 123}, {"atoms": "Si2–Si4", "group": "SiH(Si)(Si)", "length_ang": 2.35, "bond_order": 0.92, "charge": -0.01, "angle_from_the_leaving_atom": 115}, {"atoms": "Si2–O13", "group": "OH(O)", "length_ang": 2.011, "bond_order": 0.35, "charge": -0.42, "hydrogen_bonds_accepted": 0, "angle_from_the_leaving_atom": 86}], "other_changing_bonds": [{"atoms": "O13–H37", "length_ang": 1.194, "bond_order": 0.43}, {"atoms": "O16–H37", "length_ang": 1.228, "bond_order": 0.41}], "other_imaginary_modes_counted_as_real_per_cm": ["6i"]}, {"point": "intermediate 1", "what": "an adduct", "molecules": "Si₁₀H₁₅O₂F₂⁻ + HF + H₃O⁺ + 2 H₂O", "free_energy_at_25_C_kJ_per_mol": {"ωB97M-V": 39.4, "PBE0-D3(BJ)": 44.2, "r²SCAN-D4": 33.5, "LC-ωPBE-D3(BJ)": 41.2, "ωB97M-V in C-PCM": 54.1}, "energy_without_thermal_terms_by_ωB97M-V_kJ_per_mol": -23.8, "centre": "Si2", "centre's_charge": 1.17, "centre's_neighbours": [{"atoms": "Si2–Si11", "group": "SiH(Si)(Si), which leaves", "length_ang": 2.371, "bond_order": 0.88, "charge": -0.04}, {"atoms": "Si2–F1", "group": "F", "length_ang": 1.678, "bond_order": 0.57, "charge": -0.57, "hydrogen_bonds_accepted": 1, "angle_from_the_leaving_atom": 126}, {"atoms": "Si2–F3", "group": "F", "length_ang": 1.757, "bond_order": 0.45, "charge": -0.61, "hydrogen_bonds_accepted": 1, "angle_from_the_leaving_atom": 91}, {"atoms": "Si2–Si4", "group": "SiH(Si)(Si)", "length_ang": 2.349, "bond_order": 0.91, "charge": -0.01, "angle_from_the_leaving_atom": 115}, {"atoms": "Si2–O14", "group": "O(O)", "length_ang": 1.856, "bond_order": 0.47, "charge": -0.48, "hydrogen_bonds_accepted": 1, "angle_from_the_leaving_atom": 86}]}, {"point": "saddle 2", "what": "Between the two ends of its descents, Si11–O14 forms, Si2–Si11 breaks, O13–O14 breaks and H39 moves from O17 to O13.", "unstable_mode_per_cm": "263i", "that_mode_mostly_changes": ["O13–O14", "Si11–O14"], "free_energy_at_25_C_kJ_per_mol": {"ωB97M-V": 58.6, "PBE0-D3(BJ)": 48.2, "r²SCAN-D4": 23.4, "LC-ωPBE-D3(BJ)": 72.2, "ωB97M-V in C-PCM": 72.5}, "energy_without_thermal_terms_by_ωB97M-V_kJ_per_mol": 2.0, "centre": "Si2", "centre's_charge": 1.32, "centre's_neighbours": [{"atoms": "Si2–Si11", "group": "SiH(Si)(Si), which leaves", "length_ang": 2.474, "bond_order": 0.68, "charge": -0.04}, {"atoms": "Si2–F1", "group": "F", "length_ang": 1.657, "bond_order": 0.57, "charge": -0.6, "hydrogen_bonds_accepted": 0, "angle_from_the_leaving_atom": 91}, {"atoms": "Si2–F3", "group": "F", "length_ang": 1.742, "bond_order": 0.45, "charge": -0.59, "hydrogen_bonds_accepted": 1, "angle_from_the_leaving_atom": 163}, {"atoms": "Si2–Si4", "group": "SiH(Si)(Si)", "length_ang": 2.362, "bond_order": 0.87, "charge": -0.07, "angle_from_the_leaving_atom": 102}, {"atoms": "Si2–O14", "group": "O(O)", "length_ang": 1.709, "bond_order": 0.68, "charge": -0.55, "hydrogen_bonds_accepted": 0, "angle_from_the_leaving_atom": 74}], "other_changing_bonds": [{"atoms": "Si11–O14", "length_ang": 2.602, "bond_order": 0.11}, {"atoms": "O13–O14", "length_ang": 1.571, "bond_order": 0.85}, {"atoms": "O13–H39", "length_ang": 1.507, "bond_order": 0.19}, {"atoms": "O17–H39", "length_ang": 1.035, "bond_order": 0.64}]}, {"point": "the products' complex", "molecules": "Si₁₀H₁₄OF₃⁻ + H₃O⁺ + 3 H₂O", "free_energy_at_25_C_kJ_per_mol": {"ωB97M-V": -515.9, "PBE0-D3(BJ)": -484.3, "r²SCAN-D4": -507.8, "LC-ωPBE-D3(BJ)": -503.1, "ωB97M-V in C-PCM": -505.8}, "energy_without_thermal_terms_by_ωB97M-V_kJ_per_mol": -584.3, "centre": "Si2", "centre's_charge": 1.62, "centre's_neighbours": [{"atoms": "Si2–Si11", "group": "SiH(O)(Si)(Si), which leaves", "length_ang": 3.109, "bond_order": 0, "charge": 0.67}, {"atoms": "Si2–F1", "group": "F", "length_ang": 1.739, "bond_order": 0.47, "charge": -0.61, "hydrogen_bonds_accepted": 1}, {"atoms": "Si2–F3", "group": "F", "length_ang": 1.644, "bond_order": 0.61, "charge": -0.59, "hydrogen_bonds_accepted": 0}, {"atoms": "Si2–Si4", "group": "SiH(Si)(Si)", "length_ang": 2.344, "bond_order": 0.88, "charge": -0.04}, {"atoms": "Si2–O14", "group": "O(Si)", "length_ang": 1.679, "bond_order": 0.66, "charge": -0.97, "hydrogen_bonds_accepted": 1}, {"atoms": "Si2–F15", "group": "F", "length_ang": 1.75, "bond_order": 0.45, "charge": -0.61, "hydrogen_bonds_accepted": 1}]}], "barrier": {"at_25_C_kJ_per_mol": {"ωB97M-V": 58.6, "PBE0-D3(BJ)": 48.2, "r²SCAN-D4": 33.5, "LC-ωPBE-D3(BJ)": 72.2, "ωB97M-V in C-PCM": 72.5}, "range_over_the_methods_kJ_per_mol": 39.0, "that_range_as_percent_of_ωB97M-V's_barrier": 67, "by_ωB97M-V_it_runs": "from the separate reactants to saddle 2", "its_parts_by_ωB97M-V_kJ_per_mol": {"energy_in_a_vacuum": 17.6, "the_continuum": -15.6, "zero_point_energy": -1.3, "thermal_enthalpy": -0.2, "minus_T_times_entropy": 58.0}, "the_same_rise_by_the_structures'_B3LYP-D4_kJ_per_mol": 61.5}, "rates": [{"celsius": 25, "barrier_by_ωB97M-V_kJ_per_mol": 58.6, "log10_of_the_rate_per_second_with_1_mol_per_L_of_etchant_with_its_parts_together": {"ωB97M-V": 2.5, "PBE0-D3(BJ)": 4.3, "r²SCAN-D4": 6.9, "LC-ωPBE-D3(BJ)": 0.1, "ωB97M-V in C-PCM": 0.1}}, {"celsius": 80, "barrier_by_ωB97M-V_kJ_per_mol": 69.9, "log10_of_the_rate_per_second_with_1_mol_per_L_of_etchant_with_its_parts_together": {"ωB97M-V": 2.5, "PBE0-D3(BJ)": 4.1, "r²SCAN-D4": 6.3, "LC-ωPBE-D3(BJ)": 0.5, "ωB97M-V in C-PCM": 0.5}}], "net_reaction": {"about": "That bond's reaction with the neutral reagent, between separate molecules in the continuum with no explicit water, each at 1 mol/L but for water, which is pure. The path's own products may differ from these, as by taking up water. Against eight measured equilibria, ωB97M-V's net reactions are 28 kJ/mol (109%) too favourable for the four in which HF replaces a borate's OH, and 6 (47%) off on average for the rest.", "smiles": "F[Si]1(F)[SiH]2[SiH2][SiH]3[SiH2][SiH]([SiH2]2)[SiH2][SiH]1[SiH2]3 + OO >> F[Si]1(F)O[SiH]2[SiH2][SiH]3[SiH2][SiH]([SiH2]2)[SiH2][SiH]1[SiH2]3 + O", "free_energy_at_25_C_kJ_per_mol": {"ωB97M-V": -519.0, "PBE0-D3(BJ)": -493.5, "r²SCAN-D4": -509.1, "LC-ωPBE-D3(BJ)": -508.3, "CCSD(T)": -526.3, "ωB97M-V in C-PCM": -521.2}, "energy_without_thermal_terms_by_ωB97M-V_kJ_per_mol": -535.6}, "starts_in_the_search": 9318, "series": ["A bond on an edge of a ten-atom cage cut from silicon and capped with H, as on a (100) face, in which what changes is the centre's groups", "Si–Si bonds of a centre with F in cages cut from silicon, in which what changes is the site", "SiF₂–Si on an edge of a ten-atom cage cut from silicon and capped with H, as on a (100) face with each etchant"], "structures_ang": {"the separate cluster": ["F -0.947 2.317 -2.902", "Si 0.099 1.956 -1.706", "F 1.223 3.128 -1.841", "Si 1.082 -0.136 -2.120", "Si -0.638 -1.732 -2.007", "Si -1.687 -1.630 0.091", "Si -0.101 -2.027 1.776", "Si 1.587 -0.398 1.684", "Si 2.649 -0.502 -0.408", "Si 0.638 1.725 2.015", "Si -0.984 2.141 0.367", "Si -2.651 0.487 0.412", "H 1.729 -0.119 -3.462", "H -0.054 -3.086 -2.210", "H -1.624 -1.478 -3.092", "H -2.758 -2.667 0.150", "H 0.496 -3.379 1.594", "H -0.765 -1.987 3.108", "H 2.594 -0.653 2.754", "H 3.726 0.521 -0.493", "H 3.261 -1.846 -0.592", "H 1.689 2.777 1.952", "H -0.007 1.783 3.355", "H -1.562 3.508 0.496", "H -3.341 0.531 1.730", "H -3.653 0.766 -0.652"], "the reactants' complex": ["F 3.182 1.570 0.392", "Si 1.953 1.077 1.334", "F 2.539 1.596 2.787", "Si 1.695 -1.233 1.684", "Si 0.066 -2.242 0.332", "Si -1.920 -0.994 0.377", "Si -2.723 -1.029 2.584", "Si -1.138 -0.039 4.007", "Si 0.859 -1.279 3.885", "Si -0.879 2.202 3.339", "Si -0.057 2.281 1.136", "Si -1.631 1.245 -0.259", "O 2.513 -0.443 -1.676", "O 1.355 0.294 -1.247", "F 1.443 2.397 -2.889", "O 1.414 -2.037 -3.598", "O -0.173 1.818 -4.549", "O -0.955 -0.667 -4.046", "H 3.008 -1.934 1.607", "H -0.237 -3.565 0.952", "H 0.535 -2.499 -1.049", "H -2.921 -1.634 -0.526", "H -2.975 -2.435 3.006", "H -4.010 -0.284 2.671", "H -1.644 -0.068 5.411", "H 1.863 -0.734 4.840", "H 0.558 -2.681 4.287", "H 0.046 2.920 4.258", "H -2.209 2.868 3.409", "H 0.219 3.685 0.719", "H -2.927 1.955 -0.066", "H -1.262 1.366 -1.692", "H 2.134 -1.052 -2.362", "H 1.391 1.098 -1.821", "H 0.727 2.165 -3.614", "H 1.946 -2.133 -4.405", "H 1.271 -2.943 -3.278", "H -0.950 2.398 -4.495", "H -0.505 0.890 -4.353", "H -1.463 -0.710 -3.221", "H -0.137 -1.190 -3.871"], "saddle 1": ["F -0.538 0.676 2.751", "Si 0.300 0.291 1.319", "F 1.640 -0.133 2.205", "Si 0.098 2.422 0.350", "Si -0.002 2.247 -1.988", "Si -1.704 0.762 -2.629", "Si -3.753 1.588 -1.834", "Si -3.685 1.723 0.509", "Si -1.978 3.230 1.096", "Si -3.351 -0.450 1.342", "Si -1.292 -1.292 0.588", "Si -1.380 -1.394 -1.755", "O 1.396 -0.317 -0.254", "O 2.624 0.438 -0.359", "F 4.708 -2.785 -0.853", "O 2.066 -2.643 -0.229", "O 4.874 -0.839 0.558", "O 2.313 -2.894 2.390", "H 1.186 3.354 0.767", "H 1.302 1.798 -2.554", "H -0.299 3.583 -2.579", "H -1.747 0.686 -4.120", "H -4.861 0.687 -2.262", "H -4.015 2.936 -2.415", "H -4.994 2.241 1.008", "H -1.965 3.451 2.568", "H -2.291 4.538 0.452", "H -4.466 -1.304 0.842", "H -3.413 -0.458 2.829", "H -1.036 -2.641 1.170", "H -0.153 -2.008 -2.329", "H -2.538 -2.238 -2.170", "H 2.686 0.604 -1.318", "H 4.049 -0.348 0.323", "H 2.151 -2.854 0.750", "H 2.971 -2.757 -0.600", "H 1.749 -1.457 -0.265", "H 4.832 -1.973 -0.238", "H 4.784 -1.078 1.495", "H 2.092 -1.968 2.602", "H 1.636 -3.425 2.839"], "intermediate 1": ["F -2.682 -0.179 -1.113", "Si -1.043 0.001 -0.801", "F -0.861 -1.687 -1.252", "Si 0.365 0.785 -2.510", "Si 1.973 -0.886 -2.871", "Si 3.086 -1.379 -0.860", "Si 4.191 0.569 -0.153", "Si 2.615 2.260 0.260", "Si 1.461 2.711 -1.736", "Si 1.176 1.538 1.971", "Si 0.036 -0.389 1.274", "Si 1.642 -2.053 0.867", "O -2.115 2.532 -1.115", "O -1.436 1.690 -0.138", "F -2.823 1.918 1.825", "O -2.231 -3.517 0.254", "O -4.057 -1.784 0.577", "O -3.799 -0.465 2.707", "H -0.361 1.075 -3.781", "H 1.343 -2.113 -3.430", "H 2.996 -0.426 -3.853", "H 4.096 -2.451 -1.105", "H 5.151 1.018 -1.201", "H 4.972 0.293 1.086", "H 3.325 3.498 0.701", "H 0.484 3.815 -1.506", "H 2.439 3.199 -2.749", "H 0.235 2.628 2.348", "H 2.009 1.236 3.171", "H -0.909 -0.849 2.333", "H 2.470 -2.275 2.087", "H 0.993 -3.350 0.530", "H -1.544 3.322 -1.119", "H -2.232 1.821 0.996", "H -3.945 -1.266 1.484", "H -1.631 -2.993 -0.321", "H -1.714 -3.713 1.052", "H -3.790 -1.148 -0.127", "H -3.342 -2.537 0.528", "H -3.106 -0.859 3.261", "H -3.438 0.410 2.433"], "saddle 2": ["F -0.486 2.965 -1.738", "Si -0.811 1.505 -1.025", "F -2.360 2.126 -0.526", "Si -0.022 1.327 1.194", "Si 1.979 2.526 1.472", "Si 3.697 1.599 0.178", "Si 4.042 -0.621 0.859", "Si 2.078 -1.866 0.536", "Si 0.360 -0.905 1.810", "Si 1.498 -1.778 -1.734", "Si 1.003 0.433 -2.322", "Si 3.010 1.636 -2.062", "O -3.105 -0.005 -1.797", "O -1.557 0.241 -1.902", "F -3.670 -0.575 2.216", "O -3.918 1.740 1.663", "O -3.498 -1.815 -0.057", "O -1.772 -3.695 -0.219", "H -1.010 1.896 2.158", "H 2.357 2.503 2.914", "H 1.770 3.951 1.089", "H 4.953 2.383 0.365", "H 4.437 -0.657 2.295", "H 5.155 -1.224 0.072", "H 2.298 -3.276 0.974", "H -0.888 -1.698 1.665", "H 0.743 -0.935 3.250", "H 2.613 -2.342 -2.547", "H 0.315 -2.660 -1.971", "H 0.715 0.458 -3.790", "H 2.829 3.054 -2.487", "H 4.088 1.060 -2.918", "H -3.408 0.847 -1.423", "H -3.341 1.941 0.892", "H -0.998 -3.423 -0.740", "H -3.601 2.310 2.383", "H -3.762 0.440 1.997", "H -2.779 -2.549 -0.108", "H -3.304 -1.079 -0.757", "H -3.503 -1.391 0.848", "H -2.148 -4.448 -0.704"], "the products' complex": ["F 0.253 2.294 -1.366", "Si -0.755 1.282 -0.375", "F -2.061 1.903 -1.156", "Si 0.260 2.154 1.550", "Si -0.516 1.029 3.451", "Si 0.104 -1.231 3.331", "Si 2.450 -1.325 3.395", "Si 3.334 -0.278 1.488", "Si 2.597 1.951 1.407", "Si 2.692 -1.528 -0.393", "Si 0.353 -1.614 -0.603", "Si -0.610 -2.370 1.405", "O -3.196 -0.484 -3.560", "O -0.164 -0.105 -1.115", "F -1.865 0.336 0.594", "O -0.122 2.427 -4.062", "O -0.733 -0.035 -3.735", "O -3.662 -1.052 -0.965", "H -0.051 3.611 1.640", "H 0.101 1.591 4.688", "H -1.992 1.168 3.588", "H -0.438 -1.960 4.517", "H 2.910 -2.742 3.446", "H 2.948 -0.641 4.622", "H 4.825 -0.278 1.568", "H 3.219 2.663 2.560", "H 3.095 2.601 0.163", "H 3.286 -0.954 -1.633", "H 3.207 -2.918 -0.234", "H -0.025 -2.550 -1.697", "H -2.092 -2.461 1.324", "H -0.089 -3.764 1.538", "H -3.733 0.296 -3.771", "H -3.377 -0.684 -2.600", "H -1.774 -0.192 -3.705", "H -0.857 3.013 -4.302", "H 0.030 2.576 -3.102", "H -0.435 -0.105 -2.783", "H -0.546 0.944 -3.989", "H -3.518 -1.991 -0.768", "H -3.053 -0.576 -0.362"]}, "run_times": ["search by a learned potential (OrbMol-v2) plus a model of solvation (41 atoms): 786 s on 32 vCPUs (AMD EPYC).", "convergence of saddles, with the descents to their ends, by B3LYP-D4 in C-PCM water, in PySCF, 2 runs (41 atoms): 2,684 to 2,777 s each on 32 vCPUs (AMD EPYC).", "relaxation of the lowest candidates by B3LYP-D4 in C-PCM water, in PySCF, 4 runs (41 atoms): 617 to 2,430 s each on 32 vCPUs (AMD EPYC, Intel Xeon).", "vibrations by B3LYP-D4 in C-PCM water, in PySCF, 17 runs (26 to 41 atoms): 917 to 1,704 s each on 32 vCPUs (AMD EPYC, Intel Xeon).", "def2-TZVPD single points in PySCF, in four functionals in SMD water, and in ωB97M-V also in C-PCM and a vacuum, 6 runs (41 atoms): 1,157 to 1,602 s each on 16 vCPUs (AMD EPYC, Intel Xeon).", "search by a learned potential (OrbMol-v2) plus a model of solvation, 3 runs (15 to 27 atoms): 43 to 381 s each on 16 vCPUs (AMD EPYC).", "relaxation of the lowest candidates by B3LYP-D4 in C-PCM water, in PySCF, 2 runs (26 to 27 atoms): 85 to 118 s each on 16 vCPUs (AMD EPYC).", "relaxation of the lowest candidates by B3LYP-D4 in C-PCM water, in PySCF, 3 runs (3 to 15 atoms): 17 to 128 s each on 4 vCPUs (AMD EPYC).", "vibrations by B3LYP-D4 in C-PCM water, in PySCF, 3 runs (3 to 15 atoms): 7 to 336 s each on 4 vCPUs (AMD EPYC).", "search by a learned potential (OrbMol-v2) plus a model of solvation, 2 runs (3 to 4 atoms): 10 to 60 s each on 4 vCPUs (AMD EPYC).", "def2-TZVPD single points in PySCF, in four functionals in SMD water, and in ωB97M-V also in C-PCM and a vacuum, 2 runs (26 to 27 atoms): 649 to 669 s each on 8 vCPUs (AMD EPYC, Intel Xeon).", "def2-TZVPD single points in PySCF, in four functionals in SMD water, and in ωB97M-V also in C-PCM and a vacuum, 3 runs (3 to 15 atoms): 18 to 166 s each on 4 vCPUs (AMD EPYC)."]}